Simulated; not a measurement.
{"formula": "Mn2RuRh", "space_group": "P4/mmm", "property": "relaxed structure and formation energy", "method": {"name": "r²SCAN", "program": "dft", "known_error": "On magnetic metals in our tests, it missed measured formation enthalpies by 0.08 eV per atom and volumes by 2% on average. Its competing phases and elements may have used any of our builds. Put on one zero, their energies agreed within 0.13 meV per atom in nine of ten, but about one magnetic run in fifty ended in another state."}, "notes": ["A learned potential took the relaxation's first steps, and DFT finished it. No distortion of lower symmetry was looked for, except any that an order of spins or orbitals brings, so the crystal may be unstable against one.", "The hull is built from a list of measured and predicted phases of these elements, in the same method. Most of those were relaxed by a learned potential and then loosely by DFT, which in a few left the potential's cell as it was.", "In our tests the cohesive energies of 22 transition metals missed by 0.4 eV per atom on average, and a compound carries its elements' errors in proportion.", "The states at the Fermi level are averaged over about 0.1 eV.", "The formation energy is relative to antiferromagnetic δ-Mn (lower in r²SCAN than its usual form), hcp Ru and fcc Rh.", "Our list of phases has no other structure of this formula, so none was compared.", "r²SCAN can give a metal moments that are too large, or that the real one lacks, and can choose the wrong order.", "r²SCAN's large moments on Mn made several metals' volumes over 5% too large in our tests."], "structure": {"cell": {"a": 3.013, "c": 6.009}, "sites": [["Mn", "2g", 0, 0, 0.2495], ["Ru", "1c", 0.5, 0.5, 0], ["Rh", "1d", 0.5, 0.5, 0.5]], "relaxed_in": "r²SCAN", "before_relaxation": {"source": "a calculated one from the Alexandria database", "space_group": "P4/mmm", "cell": {"a": 3.02, "c": 6.027}, "sites": [["Mn", "2g", 0, 0, 0.2474], ["Ru", "1c", 0.5, 0.5, 0], ["Rh", "1d", 0.5, 0.5, 0.5]]}}, "values": {"formation_energy_eV_per_atom": -0.265, "energy_above_hull_meV_per_atom": 27, "cohesive_energy_eV_per_atom": 4.81, "band_gap_eV": 0.0, "states_at_fermi_level_per_eV_per_atom": 0.59, "unenhanced_sommerfeld_coefficient_mJ_per_K2_per_mol_of_atoms": 1.39, "density_g_per_cm3": 9.55, "volume_Å3_per_atom": 13.64, "magnetic_order": "ferromagnetic", "kind_of_order_is_decided_in_this_method": true, "net_moment_μB_per_formula_unit": 7.22, "dimensions_of_bonding": 3, "is_polar": false, "nearest_neighbours_Å": {"Mn–Rh": 2.61, "Mn–Ru": 2.61}, "neighbours": {"Mn": "4 Ru at 2.61 Å, 4 Rh at 2.61 Å and 6 Mn (1 at 3.00 and 5 at 3.01 Å)", "Ru": "8 Mn at 2.61 Å, 2 Rh at 3.00 Å and 4 Ru at 3.01 Å", "Rh": "8 Mn at 2.61 Å, 2 Ru at 3.00 Å and 4 Rh at 3.01 Å"}, "lowest_mixture_of_other_formulas": [{"formula": "Mn2Rh", "space_group": "Cmcm", "share_of_atoms": 0.75, "formation_energy_eV_per_atom": -0.39, "structure_is_from": "Alexandria"}, {"formula": "Ru", "share_of_atoms": 0.25}], "energy_above_that_mixture_meV_per_atom": 27}, "run_times": {"relaxation_and_ground_state": ["The learned potential PET-OMat, first guess at the structure, which DFT may not use (4 atoms): 7 s on 4 vCPUs (Intel Xeon).", "r²SCAN single point (4 atoms, 192 k-points, spin-polarised): 8 s on 4 vCPUs (AMD EPYC).", "r²SCAN relaxation (4 atoms, 648 k-points, spin-polarised, 5 steps): 16 s on 4 vCPUs (AMD EPYC).", "r²SCAN relaxation, 8 runs (spin-polarised): from 10 s (8 atoms, 350 k-points, 2 steps) to 20 s (8 atoms, 350 k-points, 7 steps) on 16 vCPUs (AMD EPYC), summing to 1.9 min.", "r²SCAN single point, 17 runs (spin-polarised): from 9 s (4 atoms, 810 k-points, light settings) to 23 s (8 atoms, 768 k-points) on 4 vCPUs (AMD EPYC), summing to 4.2 min.", "r²SCAN single point (8 atoms, 784 k-points, spin-polarised): 16 s on 16 vCPUs (AMD EPYC).", "r²SCAN single point with band energies (4 atoms, 3,872 k-points, bands at 364 k-points, spin-polarised): 13 s on 16 vCPUs (AMD EPYC).", "Together these used 57 vCPU-minutes."]}}